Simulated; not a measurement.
{"formula": "C5H4O2N2", "space_group": "P2_1", "property": "electric field gradients and quadrupole couplings", "method": {"name": "r²SCAN+rVV10", "program": "dft", "known_error": "In our tests on 74 crystals, 83 quadrupole couplings of various elements lay typically 10% from the measured ones, and within 25% four times in five, though small ones can be far off."}, "notes": ["The gradients are for atoms at rest. Vzz is the tensor's principal value of largest size. A coupling is the size of eQVzz/h, for the isotope's tabulated quadrupole moment Q (Stone, IAEA, INDC(NDS)-0833, 2021). A site's number counts its element's sites in the structure's order.", "Our tests had no ²H, and no ¹⁴N in a molecule. Where water or a CH₃, NH₃ or NH₄ group turns, a measured coupling is an average, and can be far smaller.", "The remaining notes are on the crystal's structure and ground state.", "In a crystal of molecules, the gap in r²SCAN+rVV10 was typically 35 to 45% narrower than by G₀W₀ in our tests."], "values": {"sites": {"C1": {"Vzz_1e21_V_per_m2": 3.18, "asymmetry": 0.61}, "C2": {"Vzz_1e21_V_per_m2": 3.93, "asymmetry": 0.73}, "C3": {"Vzz_1e21_V_per_m2": 2.3, "asymmetry": 0.53}, "C4": {"Vzz_1e21_V_per_m2": 3.56, "asymmetry": 0.7}, "C5": {"Vzz_1e21_V_per_m2": 3.46, "asymmetry": 0.72}, "H1": {"Vzz_1e21_V_per_m2": 2.79, "asymmetry": 0.05, "isotope": "2H", "quadrupole_coupling_size_MHz": 0.193, "highest_NQR_line_MHz": 0.147}, "H2": {"Vzz_1e21_V_per_m2": 2.66, "asymmetry": 0.05, "isotope": "2H", "quadrupole_coupling_size_MHz": 0.183, "highest_NQR_line_MHz": 0.14}, "H3": {"Vzz_1e21_V_per_m2": 1.59, "asymmetry": 0.21, "isotope": "2H", "quadrupole_coupling_size_MHz": 0.11, "highest_NQR_line_MHz": 0.088}, "H4": {"Vzz_1e21_V_per_m2": 2.73, "asymmetry": 0.04, "isotope": "2H", "quadrupole_coupling_size_MHz": 0.189, "highest_NQR_line_MHz": 0.143}, "O1": {"Vzz_1e21_V_per_m2": -15.0, "asymmetry": 0.06, "isotope": "17O", "quadrupole_coupling_size_MHz": 9.27, "highest_NQR_line_MHz": 2.78}, "O2": {"Vzz_1e21_V_per_m2": 12.0, "asymmetry": 0.08, "isotope": "17O", "quadrupole_coupling_size_MHz": 7.42, "highest_NQR_line_MHz": 2.22}, "N1": {"Vzz_1e21_V_per_m2": -10.9, "asymmetry": 0.52, "Vzz_axis": "at 57° to its shortest bond (to C)", "isotope": "14N", "quadrupole_coupling_size_MHz": 5.39, "highest_NQR_line_MHz": 4.74}, "N2": {"Vzz_1e21_V_per_m2": -8.6, "asymmetry": 0.44, "Vzz_axis": "at 59° to its shortest bond (to C)", "isotope": "14N", "quadrupole_coupling_size_MHz": 4.25, "highest_NQR_line_MHz": 3.65}}}, "structure": {"cell": {"a": 3.537, "b": 11.146, "c": 6.169, "beta": 94.07}, "sites": [["C", "2a", 0.0761, 0, 0.0327], ["C", "2a", 0.1537, 0.1147, 0.9566], ["C", "2a", 0.2779, 0.9178, 0.7247], ["C", "2a", 0.3534, 0.0314, 0.6458], ["C", "2a", 0.3574, 0.8073, 0.5971], ["H", "2a", 0.0404, 0.4881, 0.8106], ["H", "2a", 0.0973, 0.1943, 0.0496], ["H", "2a", 0.404, 0.252, 0.6581], ["H", "2a", 0.468, 0.0458, 0.4898], ["O", "2a", 0.271, 0.7074, 0.6561], ["O", "2a", 0.4699, 0.3314, 0.5802], ["N", "2a", 0.1368, 0.9019, 0.9181], ["N", "2a", 0.2916, 0.1292, 0.7628]], "relaxed_in": "r²SCAN+rVV10", "starting_structure": "a measured one from the Crystallography Open Database"}, "ground_state": {"method": "r²SCAN+rVV10", "program": "dft", "energy_above_hull_meV_per_atom": 244, "magnetic_order": "none"}, "notes_on_the_results": {"notes": ["By Löwdin's projections, N1's p orbital along the axis of Vzz holds 1.62 electrons, and the two across it 1.11 each on average; N2's p orbital along the axis of Vzz holds 1.54 electrons, and the two across it 1.15 each on average. These counts move charge from anions to cations, so they compare only between sites with like neighbours, and to about 0.03 electron. In our tests such counts followed large changes of a gradient, but not always those of about 10%.", "The remaining notes are on the crystal's structure and ground state.", "Its volume ends 8% smaller than in the measured structure from which it began. The calculation leaves out thermal and zero-point expansion.", "Another structure of this formula, a measured one (COD 2237770) in space group P2_1/m, made of separate C₅H₄O₂N₂ molecules whose atoms are bonded differently, lies 15 meV per atom below the crystal."]}, "run_times": {"this_property": ["r²SCAN+rVV10 single point with electric field gradients (26 atoms, 160 k-points): 11 s on 16 vCPUs (AMD EPYC).", "r²SCAN+rVV10 single point (26 atoms, 160 k-points): 30 s on 16 vCPUs (Intel Xeon).", "Together these used 11 vCPU-minutes."]}}